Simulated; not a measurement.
{"property": "capture of carriers at a defect's level", "host": "hafnon, HfSiO₄", "formula": "HfSiO4", "space_group": "I4_1/amd", "defect": "Sb on a site of Hf", "symbol": "Sb_Hf", "level": "(+1/0)", "series": ["Capture at the levels of Sb_Hf in hafnon, HfSiO₄", "Capture at the (+1/0) level of Sb_Hf in hafnon, HfSiO₄, alone and with a neighbouring defect", "Capture at the (+1/0) level of defects on a site of Hf in hafnon, HfSiO₄", "Capture at the (+1/0) level of Sb on a cation's site, in several hosts"], "method": "Every value is calculated by DFT, and not measured, in our plane-wave PAW DFT code. Each is under its method's name: the screened hybrid HSE06; DD-r²SCAN, which is r²SCAN with a share of 1/ε∞ = 0.269 of unscreened exact exchange; the middle-range hybrid HISS; or plain r²SCAN, whose gap is too narrow. The cell has 180 sites, on r²SCAN's lattice, with one mean-value k-point and smooth cutoffs centred on 510 eV (HSE06 and HISS) and 540 eV (DD-r²SCAN and r²SCAN). Each charge's start came from a search of many sites, shapes and spins in r²SCAN and HSE06. HSE06 relaxed those starts. To find two states that a downhill path joins, one charge's structure is then given the other charge and relaxed. Each method relaxed both states at those spins, and followed each along the line through the minima, with closed shells kept unpolarised. Lower electronic states were searched for at both minima's structures, and not at the other points. The points take a looser SCF tolerance than the default, which moved a test's energy by under 0.2 meV. Where the carrier leaves its orbital on the defect, the difference of the two curves is extended as a straight line. Levels have Kumagai and Oba's correction (Phys. Rev. B 89, 195205), and count from that method's own band edges. The ions beyond the cell are added, as a second vibration that a point charge displaces, to the relaxation energies, Huang–Rhys factors, light, barriers and cross-sections. Cross-sections follow Alkauskas, Yan and Van de Walle (Phys. Rev. B 90, 075202), on each method's anharmonic curves. All take HSE06's electron–phonon coupling with the bands within 26 meV of the edge, uncorrected for the cell's charge, and a point charge's Sommerfeld factor at HSE06's harmonic mean mass. That analysis is by our own code. There is no spin–orbit coupling, dispersion term, vibrational entropy or narrowing of the gap by vibrations.", "lab_check": {"result": "This kind missed most of the marks that were set before it was compared with measurements. Only its levels passed. The figures are HSE06's, mostly for Si, Ge and GaN, and no gate oxide or silicon nitride was checked.", "levels": "Passed in HSE06 and DD-r²SCAN, and missed in the other two. 55 of 57 were found, and missed by 0.13 eV on average (10% of the gap), and by up to 0.67. DD-r²SCAN's missed by 0.13, HISS's by 0.18 and r²SCAN's by 0.28. Differences within a host missed by 0.14 eV, which is 90% of their mean size, though those over 0.2 eV had the right sign in 93% of pairs. The only three in oxides (Ga₂O₃ and ZnO) were all about 0.4 eV too shallow (34 to 71% of their depth). HSE06's gaps of GaN and AlN are 8% too narrow, and the other hybrids' 5 to 16% too wide. Oxides' gaps may be further off.", "relaxation_energies": "Missed. 20 were too large by 0.17 eV on average (53% of the measured mean), as an offset and not a factor, and the other hybrids' were larger still. In GaN about 0.07 eV of that comes from how the measured ones are defined. Changes within a host were good to 28%, and those over 0.1 eV had the right sign in 96% of pairs. Ten phonon energies were 37% too low, largely as they leave out the ions beyond the cell.", "light": "Missed. All 16 energies were too low, by 0.45 eV on average (17%; DD-r²SCAN's missed by 12% and HISS's by 11%) and by up to 1.3 in ZnO, though changes over 0.2 eV within a host all had the right sign. Ten widths in GaN were within 11% on average, but their order was unreliable.", "cross_sections": "Missed badly. 30 of 44 got a value. The 16 that release under three times their relaxation energy were off by a median factor of 10, and by up to 10⁵. The other 14 were off by a median factor of about 6,000, and by up to 10¹⁰ or more, nearly all too low, as were all 7 at attractive centres.", "barriers": "Missed. The cross-sections' own had a value for only 11, which missed by 0.02 eV on average, or as much as their size. Of the 16 classical barriers on the curves, 8 were under 0.1 eV, and the rest were 0.12 to 2.3 eV. So a high barrier or a small cross-section here doesn't show that the real capture is slow."}, "known_error": "A random sample, of 69 levels of 25 defects, was repeated in HSE06 in a cell about twice as large, at one k-point. In gaps over 2 eV the levels moved by 0.3% of the gap on average, the relaxation energies by 1.5% of their mean and the barriers by 5% of theirs. In narrower gaps those were 1.3%, 7% and 27%, the last mostly in a few cases. Cross-sections typically moved under twofold, but at worst by over 10⁵ (in Ge). By the later, fuller set of those repeats, about one in nine distances between the minima, and one in seven Huang–Rhys factors, moved by 10% or more. Searching 26 crossings in all coordinates changed their barriers by about 20% of their mean, and lowered 5 by over 0.1 eV. In a small cell, VASP's HSE06 repeated 172 sums of the two relaxation energies to 0.3% of their mean in the wider gaps, and to 0.5% in the narrower. In one more it ended in another electronic state, and was 55% higher. A barrier that rests on an extended curve is rough. Searching 47 defects again, with three times the random moves, found a state that was over 0.1 eV lower at 5 of their 154 stable charges (3%), all in oxides.", "definitions": "Q is the mass-weighted distance along the straight line from the higher charge's minimum (x = 0) to the lower's (x = 1). A charge's relaxation energy is its energy at the other's structure above its own minimum. Its phonon energy is from the cell's curvature along Q about that minimum, and its Huang–Rhys factor counts the phonons in its relaxation. A barrier on the curves is the least classical energy at which the two states meet, with the carrier at its band's edge. Tunnelling or a crossing off the line can make a real activation energy far lower, and a repulsive centre's field adds to it. Marcus's is (released − λ)²/4λ, for the mean relaxation energy λ, where the two are within twofold. A capture is inverted if it releases more than the final charge's relaxation energy. Light's energies are vertical ones, between the level and that band's edge. They're given where they lie in the gap and both charges keep the carrier on the defect, and don't show that it glows. A width is at half height, for a Gaussian. It takes one vibration along the line for all those in the cell, and so is narrower than they would give wherever soft and stiff ones both take part. A cross-section is for direct capture by many phonons alone, into one final structure, and is the coefficient over √(3kT/m), with the density-of-states mass. It leaves out capture through excited or hydrogen-like states, other vibrations, Auger capture and light, so a real one can be far larger. The carrier is taken to be in its band, though many oxides trap holes by themselves. A host's atom between the sites, with an empty site beside it, has sometimes just swung aside by about 1 Å, with its bonds whole. A small v is a vacancy.", "notes_with_values_in_HSE06_unless_they_name_another_method": ["Some of these results are doubtful; see the notes after them."], "band_gap_eV": {"HSE06": 7.24, "DD-r²SCAN": 8.59, "HISS": 8.21, "r²SCAN": 5.99}, "level_above_valence_band_eV": {"HSE06": 3.28, "DD-r²SCAN": 4.12, "HISS": 4.02, "r²SCAN": 2.49}, "distance_between_the_minima_u½Å": {"HSE06": 1.78, "DD-r²SCAN": 1.85, "HISS": 1.87, "r²SCAN": 1.73}, "longest_move_of_an_atom_Å": {"HSE06": 0.11, "DD-r²SCAN": 0.12, "HISS": 0.12, "r²SCAN": 0.11}, "part_of_each_relaxation_energy_from_ions_beyond_the_cell_eV": 0.31, "states": [{"charge": 1, "net_spin_μB": 0, "structure_in_HSE06": "One Sb lies on an 8-fold site of Hf, with 8 O at 2.04 to 2.21 Å.", "relaxation_energy_eV": {"HSE06": 1.28, "DD-r²SCAN": 1.39, "HISS": 1.43, "r²SCAN": 1.19}, "phonon_energy_meV": {"HSE06": 53, "DD-r²SCAN": 54, "HISS": 55, "r²SCAN": 52}, "Huang_Rhys_factor": {"HSE06": 22.0, "DD-r²SCAN": 23.0, "HISS": 24.0, "r²SCAN": 20.0}}, {"charge": 0, "net_spin_μB": 1, "structure_in_HSE06": "One Sb lies on an 8-fold site of Hf, with 8 O at 2.15 to 2.31 Å.", "relaxation_energy_eV": {"HSE06": 1.39, "DD-r²SCAN": 1.5, "HISS": 1.55, "r²SCAN": 1.3}, "phonon_energy_meV": {"HSE06": 51, "DD-r²SCAN": 52, "HISS": 53, "r²SCAN": 51}, "Huang_Rhys_factor": {"HSE06": 24.0, "DD-r²SCAN": 26.0, "HISS": 27.0, "r²SCAN": 23.0}}], "electron_capture": {"reaction": "Sb_Hf(+1) + e⁻ → Sb_Hf(0)", "centre": "attractive", "energy_released_eV": {"HSE06": 3.97, "DD-r²SCAN": 4.47, "HISS": 4.19, "r²SCAN": 3.5}, "barrier_rests_on_an_extended_curve_in": "HSE06, HISS and r²SCAN", "Marcus's_barrier_eV": {"HSE06": 1.29, "DD-r²SCAN": 1.58, "HISS": 1.22, "r²SCAN": 1.02}, "emitted_light_eV": {"HSE06": 2.57, "DD-r²SCAN": 2.96, "HISS": 2.64, "r²SCAN": 2.2}, "its_width_at_0_K_eV": {"HSE06": 0.71, "DD-r²SCAN": 0.74, "HISS": 0.75, "r²SCAN": 0.69}, "absorbed_light_that_frees_the_carrier_eV": {"HSE06": 5.25, "DD-r²SCAN": 5.85, "HISS": 5.62, "r²SCAN": 4.68}, "doubts_on_the_cross_section": "An attractive centre often captures much faster through its hydrogen-like states.", "direct_multiphonon_cross_section_at_300_K_cm²": {"HSE06": 1.4e-23, "DD-r²SCAN": "under 1e-24", "HISS": 3e-23, "r²SCAN": 9.8e-22}, "in_HSE06": {"coupling_eV_per_u½Å": 0.0059, "coupling_taken_at": "Sb_Hf(0)", "Sommerfeld_factor_at_300_K": 23.0, "coefficient_at_300_K_cm³_per_s": 6.6e-17, "cross_section_cm²": {"150 K": 3.8e-24, "450 K": 1.3e-22}, "its_activation_energy_near_300_K_eV": 0.11}}, "hole_capture": {"reaction": "Sb_Hf(0) + h⁺ → Sb_Hf(+1)", "centre": "neutral", "energy_released_eV": {"HSE06": 3.28, "DD-r²SCAN": 4.12, "HISS": 4.02, "r²SCAN": 2.49}, "Marcus's_barrier_eV": {"HSE06": 0.7, "DD-r²SCAN": 1.24, "HISS": 1.07, "r²SCAN": 0.31}, "emitted_light_eV": {"HSE06": 1.99, "DD-r²SCAN": 2.73, "HISS": 2.58, "r²SCAN": 1.31}, "its_width_at_0_K_eV": {"HSE06": 0.63, "DD-r²SCAN": 0.66, "HISS": 0.67, "r²SCAN": 0.61}, "absorbed_light_that_frees_the_carrier_eV": {"HSE06": 4.67, "DD-r²SCAN": 5.62, "HISS": 5.57, "r²SCAN": 3.8}, "doubts_on_the_cross_section": "The coupling along the line is very weak, as it is where symmetry forbids it, so other vibrations, or a band just past the edge, may carry the capture.", "direct_multiphonon_cross_section_at_300_K_cm²": {"HSE06": "under 1e-24", "DD-r²SCAN": "under 1e-24", "HISS": "under 1e-24", "r²SCAN": 5.6e-22}, "in_HSE06": {"coupling_eV_per_u½Å": 0.0004, "coupling_taken_at": "Sb_Hf(+1)", "Sommerfeld_factor_at_300_K": 1.0}}, "agreement_between_methods": {"the_level_lies": {"in the gap's lower half": "HSE06, DD-r²SCAN, HISS and r²SCAN"}, "the_lower_barrier_on_the_curves_is": {"the hole's": "HSE06 and r²SCAN", "the electron's": "DD-r²SCAN and HISS"}, "the_electron's_capture_is": {"inverted": "HSE06, DD-r²SCAN, HISS and r²SCAN"}, "the_hole's_capture_is": {"inverted": "HSE06, DD-r²SCAN, HISS and r²SCAN"}, "range_of_λ_among_the_hybrids_as_percent_of_its_mean": 11}, "atoms_in_HSE06": {"orbital_that_takes_the_carrier": "By Löwdin's projections at x = 0.5 and one k-point, which can make like atoms differ, it has 44% on Sb1 (mostly s), 7% on O3 (mostly p), 7% on O4 (mostly p), 7% on O2 (mostly p) and 7% on O1 (mostly p), and 1% on the half of the atoms that is furthest from the defect.", "bonds_and_near_distances_that_change_most_Å_from_+1_to_0": ["O3–Sb1 2.039 → 2.148", "O4–Sb1 2.039 → 2.148", "O2–Sb1 2.039 → 2.148", "O1–Sb1 2.039 → 2.147", "O6–Sb1 2.214 → 2.314", "O5–Sb1 2.214 → 2.313"], "columns": "atom | place at x = 0, in Å from the defect's middle | move to x = 1, in Å | moments at x = 0 and 1, in μB | Bader charges likewise", "nearest_atoms": ["Sb1 | 0.00 0.00 0.00 | 0.00 0.00 0.00 | 0.00 0.34 | 3.17 2.65", "O1 | -2.00 0.00 0.40 | -0.11 0.00 -0.01 | 0.00 0.08 | -1.48 -1.50", "O2 | 2.00 0.00 0.40 | 0.11 0.00 -0.01 | 0.00 0.08 | -1.48 -1.50", "O3 | 0.00 2.00 -0.40 | 0.00 0.11 0.01 | 0.00 0.08 | -1.48 -1.50", "O4 | 0.00 -2.00 -0.40 | 0.00 -0.11 0.01 | 0.00 0.08 | -1.48 -1.50", "O5 | -1.19 0.00 -1.87 | -0.04 0.00 -0.09 | 0.00 0.05 | -1.50 -1.52", "O6 | 1.19 0.00 -1.87 | 0.04 0.00 -0.09 | 0.00 0.05 | -1.50 -1.52", "O7 | 0.00 1.19 1.87 | 0.00 0.04 0.09 | 0.00 0.05 | -1.50 -1.52", "O8 | 0.00 -1.19 1.87 | 0.00 -0.04 0.09 | 0.00 0.05 | -1.50 -1.52"]}, "curves_in_HSE06": {"columns": "x | Q in u½Å | the cell's energy in eV above its own minimum, of Sb_Hf(+1) | of Sb_Hf(0). Brackets mark a point that the curve leaves out, as one charge's electrons are changing their state there or before it, and a dash one that wasn't obtained.", "points": ["-1.43 | -2.55 | 2.620 | (6.308)", "-1.07 | -1.92 | 1.417 | (4.918)", "-0.72 | -1.29 | 0.616 | 3.371", "-0.37 | -0.65 | 0.152 | 2.080", "0.00 | 0.00 | 0.000 | 1.085", "0.25 | 0.45 | 0.066 | 0.600", "0.50 | 0.89 | 0.258 | 0.262", "0.75 | 1.34 | 0.564 | 0.064", "1.00 | 1.78 | 0.977 | 0.000", "1.37 | 2.44 | 1.757 | 0.133", "1.79 | 3.19 | 2.867 | 0.589", "2.23 | 3.97 | 4.239 | 1.387", "2.70 | 4.82 | (5.881) | 2.584"]}, "host_crystal": {"primitive_cell_Å": ["3.2906 3.2906 2.9854", "-3.2906 -3.2906 2.9854", "3.2906 -3.2906 -2.9854"], "supercell_matrix": [[3, 1, 1], [-1, 0, 2], [-2, -3, -2]], "nearest_image_Å": 13.7, "means_over_directions_in_r²SCAN": {"optical_permittivity": 3.72, "static_permittivity": 11.6, "mean_longitudinal_optical_phonon_meV": 95}, "masses_of_one_band_and_valley_in_HSE06": {"electron": {"density_of_states": 6.1, "harmonic_mean": 2.6}, "hole": {"density_of_states": 3.6, "harmonic_mean": 2.3}}}, "notes_on_the_results": {"notes_with_values_in_HSE06_unless_they_name_another_method": ["Sb_Hf(0) is never the lowest charge (a negative U), by at least 0.06 eV: +1 and -1 are equal at 3.21 eV from the valence band's edge."]}, "run_times": ["HSE06 relaxation and search for lower electronic states in our DFT code, 3 runs (180 atoms): 29 to 42 s each on one H100.", "HSE06 in our DFT code: both charges' relaxations, the points of both curves, and the searches for lower electronic states (180 atoms): 272 s on one H100.", "HSE06 relaxation of the perfect supercell, and band edges in the primitive cell, in our DFT code (180 atoms): 23 s on one H200.", "HSE06 electron–phonon couplings with the band edges in our DFT code (180 atoms): 263 s on one H100.", "DD-r²SCAN in our DFT code: both charges' relaxations, the points of both curves, and the searches for lower electronic states (180 atoms): 333 s on one H100.", "DD-r²SCAN relaxation of the perfect supercell, and band edges in the primitive cell, in our DFT code (180 atoms): 21 s on one H200.", "HISS in our DFT code: both charges' relaxations, the points of both curves, and the searches for lower electronic states (180 atoms): 294 s on one H100.", "HISS relaxation of the perfect supercell, and band edges in the primitive cell, in our DFT code (180 atoms): 57 s on one H200.", "r²SCAN in our DFT code: both charges' relaxations, the points of both curves, and the searches for lower electronic states (180 atoms): 1,213 s on 32 vCPUs (Intel Xeon).", "r²SCAN relaxation of the perfect supercell, and band edges in the primitive cell, in our DFT code (180 atoms): 29 s on 32 vCPUs (AMD EPYC)."]}